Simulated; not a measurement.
{"formula": "CdMn5Cl12", "space_group": "C2/m", "property": "refractive index and optical absorption", "method": {"name": "r²SCAN+U+rVV10 by independent particles, moved to HSE06's gap, without excitons, local fields, phonons or spin–orbit coupling", "program": "dft", "known_error": "We have no test on magnets, and in our tests on 54 other crystals with direct gaps over 1.2 eV, it missed the refractive index measured below the gap by 3% on average."}, "notes": ["In a magnet one shift for all transitions is crude, and those within an ion's own shell, which colour many such crystals, are missing. Local fields would lower the index and the absorption most for light polarised perpendicular to its layers. In our tests on four layered semiconductors, that index less the one within the layers was 0.2 to 0.6 too high, so a large birefringence may be half the real one, and a small one many times too small or of the wrong sign.", "The onsets share the error of HSE06's gap. We have no test on such salts of divalent manganese, and in our tests on ten ionic halides without moments, to which it gave 4 to 6 eV, HSE06 was 1.1 to 2.6 eV narrower than the measured band gap.", "The remaining notes are on the crystal's structure and ground state.", "In our tests on five chlorides and bromides, the gap in r²SCAN with a U was up to 1.5 eV too narrow.", "r²SCAN+U+rVV10 can choose the wrong magnetic order, or give one to a crystal that really has none."], "caution": "The crystal's structure or ground state is in some doubt; see the notes after the results.", "values": {"refractive_index_at_long_wavelengths": 1.82, "electronic_permittivity": 3.32, "refractive_index_at_589_nm": 1.85, "refractive_index_at_589_nm_by_polarisation": {"perpendicular to the ab plane": 1.82, "along a": 1.87, "along b": 1.87}, "birefringence_at_long_wavelengths": 0.047, "birefringence_at_589_nm": 0.05, "abbe_number": 40, "onset_of_direct_absorption_at_1_per_μm_eV": 5.36, "onset_above_band_gap_eV": 0.64, "onset_of_direct_absorption_at_10_per_μm_eV": 6.32, "direct_absorption_at_589_nm_per_μm": 0, "efficiency_of_an_ideal_solar_cell_0.5_μm_thick_by_direct_absorption_percent": 0.0}, "structure": {"cell": {"a": 6.435, "b": 11.145, "c": 11.824, "beta": 79.55}, "sites": [["Cd", "2a", 0, 0, 0], ["Mn", "2d", 0, 0.5, 0.5], ["Mn", "4g", 0, 0.3334, 0], ["Mn", "4h", 0, 0.1667, 0.5], ["Cl", "4i", 0.206, 0, 0.3813], ["Cl", "4i", 0.3841, 0, 0.8781], ["Cl", "8j", 0.2063, 0.3335, 0.3814], ["Cl", "8j", 0.1311, 0.1717, 0.1219]], "relaxed_in": "r²SCAN+U+rVV10 (U = 1.7 eV on Mn)", "starting_structure": "a guess, made by putting other elements into another crystal's structure, and relaxing or resizing it with learned potentials"}, "ground_state": {"method": "r²SCAN+U+rVV10", "program": "dft", "energy_above_hull_meV_per_atom": 2, "magnetic_order": "ferrimagnetic", "kind_of_order_is_decided_in_this_method": false}, "notes_on_the_results": {"notes": ["Every transition is moved up by 0.78 eV, which makes the least direct gap 4.82 eV, as in HSE06. The band gap in HSE06 is 4.72 eV, and without phonons nothing is absorbed between the two. The calculated cell is nearly 3 copies of a smaller one, whose bands it folds together, so the least direct gap here may be an indirect gap of that smaller cell.", "The transition across r²SCAN+U+rVV10's least direct gap, at Γ in this cell's folded zone, is forbidden or nearly so: its Kane energy 2|p|²/m is under 0.01 eV. The first transition at that point whose mean Kane energy is 1 eV or more lies 1.17 eV higher.", "Direct absorption that is under 1 per μm, but can still matter in a thick piece, begins at the least direct gap of 4.82 eV.", "Some polarisation reaches 1 per μm at 5.22 eV, and at 5.54 eV all of them do, a spread of 0.32 eV. The first polarisation lies perpendicular to the ab plane and the last along a, 89° apart.", "Up to 12 eV, the mean ε₂, smoothed by 0.1 eV, has peaks of 4.3 at 8.8 eV and 4.9 at 10.7 eV.", "The remaining notes are on the crystal's structure and ground state.", "The magnetic order is undecided, since the lowest states are too close to rank with confidence."]}, "run_times": {"this_property": ["HSE06 single point with band energies (18 atoms, 12 k-points, bands at 7 k-points, spin-polarised): 49 s on 16 vCPUs (Intel Xeon).", "r²SCAN+U+rVV10 single point with independent-particle optics (18 atoms, 96 k-points, 195 bands, k·p interpolation between the k-points, spin-polarised): 1.7 min on 16 vCPUs (Intel Xeon).", "r²SCAN+U+rVV10 single point with independent-particle optics (18 atoms, 96 k-points, 1 k-point for the optics, 65 empty bands, spin-polarised): 80 s on 16 vCPUs (Intel Xeon).", "Together these used 61 vCPU-minutes."]}}